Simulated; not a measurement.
{"formula": "CsPrP4O12", "space_group": "P2_1", "property": "band gap under pressure", "method": {"name": "r²SCAN, from cells of slightly less and more volume with the shape and atoms relaxed, at 0 K", "program": "our DFT code", "known_error": "In our tests of r²SCAN on nine mostly stiff crystals without moments, the gap's dE/d ln V was on average 1.0 eV from the measured one and its dE/dP 7 meV per GPa, though a soft crystal's error per GPa can be many times that; none of those tests used our PAW files with 4f in the core."}, "notes": ["With 4f held in the core, the band edges are those of the other electrons, and the real crystal may have a 4f level between them.", "The remaining notes are on the crystal's structure and ground state.", "A real form can lie above another if it is made at high pressure or temperature. DFT can also misrank two forms, as r²SCAN puts rutile above anatase, and hcp Co above bcc.", "Pr is calculated as trivalent, with its 4f electrons held in the core, so their moment and levels are left out. Its PAW file is pslibrary's, regenerated with an added f projector that was set by agreement with VASP.", "Pr's filled 4f level can really lie above the anions' bands, and narrow the gap greatly.", "The gap in r²SCAN is usually too narrow, unless a real 4f level lies inside it."], "caution": "Some of these results are doubtful; see the notes after them.", "structure": {"cell": {"a": 7.201, "b": 9.274, "c": 8.862, "beta": 99.48}, "sites": [["Cs", "2a", 0.1706, 0.0057, 0.1759], ["Pr", "2a", 0.2986, 0.8412, 0.6974], ["P", "2a", 0.1459, 0.4676, 0.5436], ["P", "2a", 0.1939, 0.4141, 0.2277], ["P", "2a", 0.4163, 0.6147, 0.0708], ["P", "2a", 0.4398, 0.2331, 0.6265], ["O", "2a", 0.0069, 0.87, 0.8159], ["O", "2a", 0.0391, 0.8936, 0.4906], ["O", "2a", 0.1584, 0.6037, 0.6323], ["O", "2a", 0.2259, 0.4984, 0.3882], ["O", "2a", 0.2269, 0.5414, 0.113], ["O", "2a", 0.2912, 0.3583, 0.6395], ["O", "2a", 0.3451, 0.3038, 0.2331], ["O", "2a", 0.3468, 0.0909, 0.5941], ["O", "2a", 0.358, 0.6864, 0.9221], ["O", "2a", 0.4227, 0.7865, 0.4682], ["O", "2a", 0.4253, 0.0094, 0.9096], ["O", "2a", 0.4549, 0.7389, 0.1979]], "relaxed_in": "r²SCAN", "starting_structure": "a measured one from the Crystallography Open Database"}, "values": {"gap_slope_with_pressure_meV_per_GPa": null, "gap_slope_with_log_volume_eV": null, "least_direct_gap_slope_with_log_volume_eV": -2.03, "hydrostatic_bulk_modulus_GPa": 48.3}, "ground_state": {"method": "r²SCAN", "program": "our DFT code", "energy_above_hull_meV_per_atom": 6, "band_gap_eV": 6.07, "magnetic_order_without_4f_moments": "none"}, "notes_on_the_results": {"notes": ["With 2% less and more volume (steps of 0.02 in ln V), and the shape and atoms relaxed, the pressure changes by +0.97 and −0.96 GPa, which is a bulk modulus of 48.3 GPa. Each 1% of volume changes a by 0.30%, b by 0.29% and c by 0.42%, and the angles too.", "The r²SCAN gap changes by +30 meV when squeezed and by −67 meV when stretched. Those make no single slope. The squeezed side alone gives a dE/d ln V of −1.49 eV and the stretched side −3.34, and neither counts as a result.", "The least direct gap changes by +41 meV when squeezed and by −40 meV when stretched, so its dE/d ln V is −2.03 eV and its dE/dP is 42.1 meV per GPa.", "The remaining notes are on the crystal's structure and ground state.", "The crystal lies 6 meV per atom above another structure of this formula, a measured one (COD 2213298) in space group P2_1/c."]}, "run_times": {"this_property": ["Our DFT code, r²SCAN relaxation in a fixed cell, 7 runs (36 atoms, 60 k-points): from 54 s (4 steps) to 2.1 min (9 steps) on 16 vCPUs (AMD EPYC), summing to 11 min.", "Our DFT code, r²SCAN single point with band energies, 3 runs (36 atoms): from 25 s (20 k-points, bands at 48 k-points) to 35 s (16 k-points, bands at 45 k-points) on 16 vCPUs (AMD EPYC), summing to 91 s.", "Together these used 3.3 vCPU-hours."]}}